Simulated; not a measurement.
{"formula": "Ta2AlC", "space_group": "P6_3/mmc", "property": "the optical frequencies, with the atoms that move in each", "method": {"name": "lattice dynamics at Γ, starting from the crystal as relaxed in revPBE+D3", "program": "our DFT code", "run_in": "revPBE+D3", "as_run": ["Our DFT code calculated the vibrations at Γ by perturbation theory in revPBE+D3, for the relaxed crystal."], "in_general": "The harmonic frequencies at the zone centre of the primitive cell are calculated in the ground state's own method and magnetic order, for a metal or an insulator. They leave out the longitudinal shift, anharmonicity and the rest of the zone, so they can't show that a crystal is stable. Against 15 or more crystals' measurements, r²SCAN's and HSE06's highest frequency was typically 2 or 3% off, more if soft. Our DFT code gives the force constants, or VASP the forces on displaced atoms, from which our own scripts take them. The scripts impose the crystal's symmetry and the acoustic sum rule, and find the modes."}, "notes": ["Our DFT code calculated the vibrations at Γ by perturbation theory in revPBE+D3, for the relaxed crystal."], "values": {"lowest_optical_vibration_at_Γ_in_cm⁻¹": 68, "highest_vibration_at_Γ_without_the_longitudinal_shift_in_cm⁻¹": 686}, "structure": {"cell": {"a": 3.052, "c": 13.786}, "sites": [["Ta", "4f", "1/3", "2/3", 0.5914], ["Al", "2c", "1/3", "2/3", 0.25], ["C", "2a", 0, 0, 0]], "relaxed_in": "revPBE+D3", "starting_structure": "a calculated one from the Materials Project"}, "notes_on_the_results": {"notes": ["Optical vibrations at Γ in cm⁻¹, each with the element that has the largest share of its kinetic energy: 68 (×2, 97% Ta), 101 (97% Ta), 118 (×2, 89% Ta), 137 (×2, 100% Ta), 174 (93% Ta), 201 (×2, 93% Al), 202 (×2, 89% Al), 206 (100% Ta), 367 (93% Al), 380 (93% Al), 665 (97% C), 667 (97% C), 685 (×2, 97% C), 686 (×2, 97% C).", "Each element's frequency in cm⁻¹, if one of its atoms moved in every primitive cell, all in step, with the other atoms held, as a root mean square over sites and directions: Ta 150, Al 263 and C 669. That leaves out the forces between an atom and its own copies, the nearest 3.1 Å away, so an atom that moved alone could be far faster. The root mean square of all the frequencies at Γ, with the three acoustic ones as zero, is 374 cm⁻¹."]}, "run_times": {"this_calculation": ["Our DFT code, revPBE+D3 DFPT Γ-point phonons with their ground state (8 atoms, 1,024 k-points): 33 s on 16 vCPUs (AMD EPYC)."]}}